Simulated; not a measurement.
{"formula": "Y6CoS5", "space_group": "C2/m", "property": "relaxed structure and formation energy", "method": {"name": "r²SCAN", "program": "dft", "known_error": "On magnetic metals in our tests, it missed measured formation enthalpies by 0.08 eV per atom and volumes by 2% on average. Its competing phases and elements may have used any of our builds. Put on one zero, their energies agreed within 0.13 meV per atom in nine of ten, but about one magnetic run in fifty ended in another state."}, "notes": ["A learned potential took the relaxation's first steps, and DFT finished it. No distortion of lower symmetry was looked for, except any that an order of spins or orbitals brings, so the crystal may be unstable against one.", "The hull is built from a list of measured and predicted phases of these elements, in the same method. Most of those were relaxed by a learned potential and then loosely by DFT, which in a few left the potential's cell as it was.", "In our tests the cohesive energies of 22 transition metals missed by 0.4 eV per atom on average, and a compound carries its elements' errors in proportion.", "The states at the Fermi level are averaged over about 0.1 eV.", "A label such as Y1 counts that element's sites, in the structure's order.", "Our list of phases has no other structure of this formula, so none was compared.", "r²SCAN can give a metal moments that are too large, or that the real one lacks, and can choose the wrong order."], "values": {"formation_energy_eV_per_atom": -1.911, "energy_above_hull_meV_per_atom": 0, "cohesive_energy_eV_per_atom": 5.6, "band_gap_eV": 0.0, "states_at_fermi_level_per_eV_per_atom": 0.32, "unenhanced_sommerfeld_coefficient_mJ_per_K2_per_mol_of_atoms": 0.76, "density_g_per_cm3": 4.8, "volume_Å3_per_atom": 21.71, "magnetic_order": "ferrimagnetic", "kind_of_order_is_decided_in_this_method": true, "net_moment_μB_per_formula_unit": 1.0, "dimensions_of_bonding": 3, "is_polar": false, "nearest_neighbours_Å": {"Y–Co": 2.64, "Y–S": 2.79}, "neighbours": {"Y1": "1 Co at 2.64 Å and 5 S (2 at 2.80, 2 at 2.85 and 1 at 2.93 Å)", "Y2": "1 Co at 2.65 Å and 5 S (3 at 2.79, 1 at 2.81 and 1 at 2.88 Å)", "Co": "6 Y (2 at 2.64 and 4 at 2.65 Å) [octahedron]", "S1": "6 Y (4 at 2.79 and 2 at 2.93 Å)", "S2": "6 Y (2 at 2.79, 2 at 2.80 and 2 at 2.81 Å)", "S3": "6 Y (2 at 2.79, 2 at 2.85 and 2 at 2.88 Å)"}, "shortest_distances_of_other_pairs_Å": {"Y–Y": 3.73}, "lowest_mixture_of_other_formulas": [{"formula": "YS", "space_group": "Fm-3m", "share_of_atoms": 0.667, "formation_energy_eV_per_atom": -2.264, "structure_is_from": "the Materials Project"}, {"formula": "Y2CoS", "space_group": "Cmcm", "share_of_atoms": 0.333, "formation_energy_eV_per_atom": -1.203, "structure_is_from": "Alexandria"}], "energy_above_that_mixture_meV_per_atom": -1}, "structure": {"cell": {"a": 6.845, "b": 11.832, "c": 6.819, "beta": 109.34}, "sites": [["Y", "4i", 0.2357, 0, 0.7613], ["Y", "8j", 0.2371, 0.1578, 0.2378], ["Co", "2a", 0, 0, 0], ["S", "2d", 0, 0.5, 0.5], ["S", "4g", 0, 0.3341, 0], ["S", "4h", 0, 0.1738, 0.5]], "relaxed_in": "r²SCAN", "before_relaxation": {"source": "a calculated one from the Alexandria database", "space_group": "C2/m", "cell": {"a": 6.844, "b": 11.841, "c": 6.814, "beta": 109.64}, "sites": [["Y", "4i", 0.2383, 0, 0.7585], ["Y", "8j", 0.2381, 0.1593, 0.239], ["Co", "2a", 0, 0, 0], ["S", "2d", 0, 0.5, 0.5], ["S", "4g", 0, 0.3342, 0], ["S", "4h", 0, 0.1742, 0.5]]}}, "notes_on_the_results": {"notes": ["Through its 5 S, each Y shares edges with 8 Y, and corners with 9 Y (Y–S–Y 83 to 180°). That count leaves out Co.", "The formation energy is relative to hcp Y (ferromagnetic in r²SCAN, unlike the real metal; the moments lower that metal by about 40 meV per Y atom), ferromagnetic fcc Co (lower in r²SCAN than its usual form) and orthorhombic S₈.", "The relaxed crystal is itself among the listed phases, one from Alexandria."]}, "run_times": {"relaxation_and_ground_state": ["The learned potential PET-OMat, first guess at the structure, which DFT may not use (12 atoms): 13 s on 4 vCPUs (AMD EPYC).", "r²SCAN single point (12 atoms, 36 k-points, spin-polarised): 18 s on 4 vCPUs (AMD EPYC).", "r²SCAN single point, 20 runs: from 7 s (12 atoms, 192 k-points, light settings) to 3.1 min (48 atoms, 96 k-points, spin-polarised) on 16 vCPUs (AMD EPYC), summing to 13 min.", "r²SCAN relaxation, 3 runs (spin-polarised): from 30 s (12 atoms, 180 k-points, 5 steps) to 75 s (48 atoms, 48 k-points, 4 steps) on 16 vCPUs (AMD EPYC), summing to 2.5 min.", "r²SCAN single point with band energies, 3 runs (12 atoms, 360 k-points, spin-polarised): from 29 s (bands at 22 k-points) to 57 s (bands at 282 k-points) on 16 vCPUs (AMD EPYC), summing to 1.9 min.", "Together these used 4.6 vCPU-hours."]}}